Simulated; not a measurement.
{"formula": "AgNiBr6", "space_group": "P-1", "property": "magnetic ground state among collinear orders", "method": {"name": "r²SCAN+U+rVV10 (U = 2.4 eV on Ni)", "program": "dft", "known_error": "On oxides and halides with a U in our tests, it told rightly whether a magnet has a net moment or is an antiferromagnet in 158 of 184, missed measured ordered moments by 0.3 μB on average, and gave an order to 10 of 11 that really have none. Its competing phases and elements may have used any of our builds. Put on one zero, their energies agreed within 0.13 meV per atom in nine of ten, but about one magnetic run in fifty ended in another state."}, "notes": ["The moments are spins alone, and a site's is that within a sphere whose radius is about 0.4 of its atom's shortest bond.", "A label such as Br2 counts that element's sites, in the structure's order."], "caution": "Some of these results are doubtful; see the notes after them.", "structure": {"cell": {"a": 6.065, "b": 7.931, "c": 6.415, "alpha": 104.56, "beta": 109.86, "gamma": 117.95}, "sites": [["Ag", "1a", 0, 0, 0], ["Ni", "1g", 0, 0.5, 0.5], ["Br", "2i", 0.1223, 0.6538, 0.2195], ["Br", "2i", 0.1479, 0.8807, 0.6848], ["Br", "2i", 0.5184, 0.6277, 0.7842]], "relaxed_in": "r²SCAN+U+rVV10 (U = 2.4 eV on Ni)", "starting_structure": "a calculated one from the Open Quantum Materials Database"}, "values": {"magnetic_order": "antiferromagnetic", "kind_of_order_is_decided_in_this_method": true, "net_moment_μB_per_formula_unit": 0.0, "site_moments_μB": {"Ag": [0.08, -0.08], "Ni": [1.59, -1.59], "Br2": [0.05, -0.05]}, "list_of_orders": [{"order": "the ground state's order (spins opposed in all of the Ni–Ni pairs at 6.07 Å and all at 6.41 Å)", "energy_meV_per_magnetic_atom": -9.7}, {"order": "spins opposed in none of the Ni–Ni pairs at 6.07 Å and all at 6.41 Å", "energy_meV_per_magnetic_atom": -7.5}, {"order": "parallel spins", "energy_meV_per_magnetic_atom": 0}, {"order": "spins opposed in all of the Ni–Ni pairs at 6.07 Å and none at 6.41 Å", "energy_meV_per_magnetic_atom": 0.2}]}, "ground_state": {"method": "r²SCAN+U+rVV10", "program": "dft", "energy_above_hull_meV_per_atom": 145}, "notes_on_the_results": {"notes": ["By their coarse meshes of k-points, the list's energies can be several meV off.", "The crystal's relaxation moved far from the starting structure.", "Spins are opposed in all of the Ni–Ni pairs at 6.07 Å and in all at 6.41 Å. The spins form alternating (−1 1 1) layers, 4.3 Å apart. With its spins parallel, the net moment is 1.91 μB per formula unit, which counts the spin outside the spheres too.", "This is the lowest state found from 21 collinear starts. The list's distances and energies, per Ni, are from rougher runs with fewer k-points, on one structure close to the final one. With the two compared states relaxed and with the full k-points, this state lies 7.8 meV per Ni below parallel spins.", "The electrons with a U may settle in several states, and this is the lowest that a search found in this cell.", "The crystal comes out as a metal with its U, which suits insulators: a U favours moments, and an order of charges or orbitals that would open a gap can be missed."]}}